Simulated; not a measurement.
{"formula": "IrZn2", "space_group": "I4/mmm", "property": "plasma frequency and Fermi velocity", "method": {"name": "r²SCAN", "program": "The DFT code and BoltzTraP2 26.3.1", "known_error": "In our tests on 28 metals, its plasma frequencies missed the measured ones by 13% in the median and were mostly too high, most of all in the magnets Fe and FeSn, at 1.7 and 2.6 times the measured."}, "notes": ["BoltzTraP2 interpolated the bands from 444 irreducible k-points. The sums over the Fermi surface are at 300 K, without spin–orbit coupling. The plasma frequency is Drude's, unscreened. All electrons are taken to have one mean free path λ, which isn't calculated. Correlations that make electrons heavier are left out."], "caution": "The crystal's structure or ground state is in some doubt; see the notes after the results.", "values": {"plasma_frequency_eV": 5.78, "rms_fermi_velocity_1e5_m_per_s": 8.67, "resistivity_times_mean_free_path_1e-16_ohm_m2": 12.9, "lowest_plasma_frequency_eV": 5.48, "highest_plasma_frequency_eV": 6.34, "resistivity_times_mean_free_path_along_best_axis_1e-16_ohm_m2": 11.8, "resistivity_times_mean_free_path_along_worst_axis_1e-16_ohm_m2": 13.5}, "structure": {"cell": {"a": 3.075, "c": 8.621}, "sites": [["Ir", "2a", 0, 0, 0], ["Zn", "4e", 0, 0, 0.3348]], "relaxed_in": "r²SCAN", "starting_structure": "a calculated one from the Alexandria database"}, "ground_state": {"method": "r²SCAN", "program": "dft", "energy_above_hull_meV_per_atom": 68, "magnetic_order": "none"}, "notes_on_the_results": {"notes": ["The plasma frequency is 5.48 eV in the ab plane and 6.34 along c, with a root mean square of 5.78. On their own k-mesh, these sums have 0.23 states per eV and atom at the Fermi level.", "The resistivity times λ is 13.5 × 10⁻¹⁶ Ω m² in the ab plane and 11.8 along c, with a harmonic mean of 12.9.", "The remaining notes are on the crystal's structure and ground state.", "Another structure of this formula, one from OQMD in space group Cmcm, lies 62 meV per atom below the crystal."]}, "run_times": {"this_property": ["r²SCAN single point with band energies, 3 runs (3 atoms, 1,125 k-points): from 12 s (bands at 161 k-points) to 14 s (bands at 320 k-points) on 4 vCPUs (Intel Xeon), summing to 40 s.", "BoltzTraP2, band interpolation and Boltzmann transport, 2 runs (3 atoms, 3 bands): 5 s (161 irreducible k-points) and 6 s (444 irreducible k-points) on 4 vCPUs (AMD EPYC).", "Together these used 3.4 vCPU-minutes."]}}